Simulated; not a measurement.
{"reaction": "[Co(H₂O)₆]²⁺ + C₆H₈N₃O₂⁻ ⇌ [Co(C₆H₈N₃O₂)(H₂O)₃]⁺ + 3 H₂O", "what": "Binding of C₆H₈N₃O₂⁻, to give Co(II) with 1 × L-histidinate, at a net charge of +1", "ligand": {"name": "L-histidinate", "as_a_neutral_molecule": "C₆H₉N₃O₂", "SMILES_without_its_movable_protons,_and_with_its_donors_numbered": "[NH2:1][C@@H](Cc1c[n-:5]c[n:4]1)C([O-:2])=[O:3]"}, "about": "An equilibrium in water at 25 °C and infinite dilution, of the sort that decides what wet etches, cleans and polishes dissolve and keep in solution. A complex here has one central atom, and is given in its lowest form found, with whatever number of bound waters that has. Ions and ligands are crossed to fill series, so many of these species would really precipitate, polymerise or react further, or form too slowly to be seen, and none of that is considered.", "series": ["Binding of C₆H₈N₃O₂⁻, to give M(II) with 1 × L-histidinate, at a net charge of +1", "Binding of L, with a charge of −1, to give Co(II) with 1 × L, at a net charge of +1", "Binding of C₆H₈N₃O₂⁻, to give Co(II) with n × L-histidinate, at a net charge of +2 − n"], "method": {"solvent": "There are two models of the water, both inside a continuum. The fuller one gives each solute 12 explicit outer waters, beyond any that are bound to its centre. The other has no outer waters. The continuum has no hydrogen bonds, and hydrates small or highly charged ions too weakly, so without outer waters a reaction that neutralises charge is often too favourable by many powers of ten.", "structures": "The learned potential OrbMol-v2, with a cheap continuum and corrections from DFT, searched the number of bound waters, the donors, the protons' places, the shape and the conformation. The lowest forms were then relaxed in B3LYP-D4 by PySCF, in C-PCM water with SMD's radii, with def2-SVP on H to F, def2-TZVP on heavier atoms (less the main groups' f functions), and diffuse functions on N, chalcogens and halogens. They were ranked by their free energy in ωB97M-V, the main method, less 8 kJ/mol for each bound water, which is our estimate of its gain from outer waters. The lowest was given outer waters, as were any close second and any likely form with one or two more bound waters, which may last only among outer ones. The lowest of those was then taken, by that method and the potential's vibrations, or by DFT's own where those were in doubt. It's used in every method. The model with no outer waters uses the form from which that cluster was begun, which needn't be its own lowest. Except under its clusters, a species is described below as it is with no outer waters.", "outer_waters": "The learned potential searched about 250 arrangements of the outer waters on that form, and B3LYP-D4 relaxed the whole of the likeliest cluster in which the solute keeps its protons and ligands. Its vibrations are from one-sided differences of DFT's forces, less the potential's estimate of their anharmonic error. A solute X has the chemical potential of X(H₂O)₁₂, less that of (H₂O)₁₂ at a twelfth of the liquid's concentration. One minimum so stands for the liquid's many arrangements. Bound waters may come off as it relaxes, which leaves more than 12 outer ones, and those further ones are subtracted at water's own chemical potential. The solute's conformation isn't searched again among the waters, so it may keep an inner hydrogen bond that they would really open. A free ligand, or an ion with only water's ligands, usually has the mean of two or three independent searches. Any CCSD(T) value with outer waters is ωB97M-V's, plus what CCSD(T) changes in the reaction without them, in which each proton is for this counted as H₃O⁺ less H₂O. There is none if a species has another form among the waters.", "free_energies": "All methods share the terms for nuclear motion: a rigid rotor with B3LYP-D4's unscaled harmonic vibrations, from differences of its forces, with Grimme's free-rotor entropy for modes under about 100 cm⁻¹. Small imaginary wavenumbers, which waters' nearly free turns often give, count as real. The terms include the spin's multiplicity and the symmetry number, which for a complex and its clusters is that of its donors on the nearest ideal polyhedron, halved if it's chiral and its ligand isn't. A linear complex has the whole molecule's, if that is larger. Other forms, conformers and orbital degeneracy aren't counted. Solutes are at 1 mol/L, and water is the pure liquid.", "energies": "Final energies are single points by PySCF, in the def2-TZVPD basis with density fitting, in SMD's continuum of water at 25 °C, with SMD18's radii for Br and I and at least 2 Å for each metal. Elements past Kr have def2's scalar-relativistic core potentials, and there is no other relativity, no spin–orbit coupling and no counterpoise correction. The second continuum is C-PCM, with 1.2 times the van der Waals radii (1.32 Å for H, and at least 2.4 Å for metals) and no surface tensions. The values in a vacuum are on the same structures. There most ions with two or more negative charges don't bind their last electrons, which only the basis holds in. Open shells are unrestricted. Several fillings of the centre's open shell were tried where its levels lie close.", "water": "With outer waters, a water molecule's chemical potential is the step from (H₂O)₁₂ to (H₂O)₁₃, by the means of about 16 searches of each. Without them, it's that of one molecule in the continuum, at 55.34 mol/L.", "properties": "Charges, spins and Wiberg's bond orders are of ωB97M-V's orbitals in SMD, in intrinsic atomic orbitals that are built on the free atoms' Hartree–Fock orbitals. The frontier levels are that calculation's too, where the lowest empty one is often a diffuse state, and the dipole is about the centre of mass.", "tests": "Of 464 species that were searched again with twice the starts, 13 came out over 14 kJ/mol lower with outer waters, which is 2.5 powers of ten in a constant, and 13 as much higher. The largest fall was 25 kJ/mol. Of 925 searches of outer waters on ions that had several, 1 ended over 25 kJ/mol above their middle one, or the lower of two. Such a stray is left out, but wouldn't be noticed in a complex with a ligand, which nearly always has only one. In 189 reactions with no outer waters, ωB97M-V/def2-QZVPPD was 2.9 kJ/mol from the main method on average (4.2% of their free energies' mean size). In 189 reactions with no outer waters, ωB97M-V by Psi4 was 0.9 kJ/mol from the main method on average (1.3% of their free energies' mean size).", "runs": "The runs below include those on rival forms, whose warnings needn't apply to the forms that are used."}, "results": [{"model": "with 12 outer waters", "equation": "[Co(H₂O)₆]²⁺ + C₆H₈N₃O₂⁻ ⇌ [Co(C₆H₈N₃O₂)(H₂O)₃]⁺ + 3 H₂O", "known_error": "Against 553 binding constants that were measured, or follow from measured constants, ωB97M-V's values with 12 outer waters were 2.5 powers of ten off on average (50% of their mean size), with a mean error of +1.8. The other methods' average misses were: PBE0-D3(BJ) 3.3, r²SCAN-D4 2.9, CCSD(T) 2.5 (on 131). Between like-charged cases that differ only in the ion or the ligand, the 2741 changes were off by 67% of their measured mean size, and 92% of the 1754 of a power of ten or more had the right sign. Within one oxidation state, the 2708 changes were off by 67% of their measured mean size, and 92% of the 1736 of a power of ten or more had the right sign. The check of ωB97M-V, whose marks were 2 powers of ten, 50% and 85%, was missed. For the 80 with a ligand that we class, like this one, as binding by three or more donors, the mean error was +6.2, with a standard deviation of 4.0. For the 137 with this case's charges, the mean error was +1.3, with a standard deviation of 2.0. For the 52 with this ion, the mean error was +2.8, with a standard deviation of 2.4. For the 4 with this ligand, the mean error was +4.6.", "scatter": "Independent searches of one solute's outer waters scatter by about 6 kJ/mol, which here is a standard deviation of about 1.3 in the value.", "log₁₀ K of binding": {"ωB97M-V": 12.0, "PBE0-D3(BJ)": 13.4, "r²SCAN-D4": 12.4}, "agreement": "The 3 methods agree in sign, and span 1.4, or 12% of ωB97M-V's value. They share the structures and the model of the water, whose errors aren't in that spread."}, {"model": "with no outer waters", "equation": "[Co(H₂O)₆]²⁺ + C₆H₈N₃O₂⁻ ⇌ [Co(C₆H₈N₃O₂)(H₂O)₃]⁺ + 3 H₂O", "known_error": "Against 553 binding constants that were measured, or follow from measured constants, ωB97M-V's values with no outer waters were 9.3 powers of ten off on average (185% of their mean size), with a mean error of +9.3. The other methods' average misses were: PBE0-D3(BJ) 10.0, r²SCAN-D4 10.1, LC-ωPBE-D3(BJ) 10.4, CCSD(T) 9.1 (on 188). Between like-charged cases that differ only in the ion or the ligand, the 2741 changes were off by 121% of their measured mean size, and 93% of the 1754 of a power of ten or more had the right sign. Within one oxidation state, the 2708 changes were off by 120% of their measured mean size, and 93% of the 1736 of a power of ten or more had the right sign. The check of ωB97M-V, whose marks were 2 powers of ten, 50% and 85%, was missed. For the 80 with a ligand that we class, like this one, as binding by three or more donors, the mean error was +16.8, with a standard deviation of 9.9. For the 137 with this case's charges, the mean error was +7.7, with a standard deviation of 4.2. For the 52 with this ion, the mean error was +7.8, with a standard deviation of 5.1. For the 4 with this ligand, the mean error was +11.7.", "log₁₀ K of binding": {"ωB97M-V": 19.4, "PBE0-D3(BJ)": 20.3, "r²SCAN-D4": 19.8, "LC-ωPBE-D3(BJ)": 22.6}, "agreement": "The 4 methods agree in sign, and span 3.2, or 16% of ωB97M-V's value. They share the structures and the model of the water, whose errors aren't in that spread.", "in_another_continuum": {"ωB97M-V in C-PCM": 23.9}}], "free_energy's_parts_kJ_per_mol": {"ωB97M-V energy in a vacuum": -820.6, "ωB97M-V SMD solvation": 741.3, "B3LYP-D4 nuclear motion, with spin and symmetry": -31.4, "total with no outer waters": -110.7, "ωB97M-V change to the model with outer waters": 42.1, "total with 12 outer waters": -68.6}, "species": [{"species": "[Co(H₂O)₆]²⁺", "spin": "quartet", "spins_tried": ["quartet"], "ωB97M-V_⟨S²⟩": 3.754, "coordination_number": 6, "shape": "octahedral", "bonds_to_the_centre": [{"donor": "H₂O", "B3LYP-D4_lengths_Å": [2.112, 2.113, 2.113, 2.126, 2.126, 2.126], "ωB97M-V_bond_orders": [0.16, 0.16, 0.16, 0.16, 0.16, 0.16]}], "ωB97M-V_charges_e": {"Co": 1.44, "H₂O, on average": 0.09}, "ωB97M-V_spin_on_the_centre": 2.8, "most_positive_proton": {"on": "O", "ωB97M-V_charge_e": 0.436, "B3LYP-D4_bond_length_Å": 0.971}, "ωB97M-V_levels_eV": {"highest filled": -10.672, "lowest empty": 0.311}, "ωB97M-V_dipole_D": 8.37, "ωB97M-V_SMD_solvation_energy_kJ_per_mol": -928.8, "B3LYP-D4_zero_point_energy_kJ_per_mol": 384.8, "B3LYP-D4_symmetric_stretch_of_the_bonds_to_the_centre_cm⁻¹": 346, "symmetry_number": 24, "searched": {"relaxations by the learned potential": 396, "constitutions ranked by DFT": 13, "forms that DFT began to relax": 12}, "other_forms": [{"form": "[Co(H₂O)₅]²⁺", "spin": "quartet", "shape": "trigonal bipyramidal", "donors": {"H₂O": 5}, "free_energy_above_it_with_no_outer_waters_kJ_per_mol": {"ωB97M-V": 27.5, "PBE0-D3(BJ)": 23.6, "r²SCAN-D4": 29.8, "LC-ωPBE-D3(BJ)": 21.7}}], "its_clusters_with_outer_waters": [{"hydrogen_bonds_given_to_the_outer_waters": 12, "hydrogen_bonds_taken_from_them": 6, "ωB97M-V_charge_on_them_e": 0.52, "B3LYP-D4_bonds_to_the_centre_Å": {"H₂O": [2.138, 2.142, 2.143, 2.153, 2.156, 2.156]}, "ωB97M-V_chemical_potential_less_that_with_no_outer_waters_kJ_per_mol": -12.3}, {"hydrogen_bonds_given_to_the_outer_waters": 12, "hydrogen_bonds_taken_from_them": 3, "ωB97M-V_charge_on_them_e": 0.63, "B3LYP-D4_bonds_to_the_centre_Å": {"H₂O": [2.072, 2.134, 2.137, 2.148, 2.15, 2.172]}, "ωB97M-V_chemical_potential_less_that_with_no_outer_waters_kJ_per_mol": -23.4}, {"hydrogen_bonds_given_to_the_outer_waters": 12, "hydrogen_bonds_taken_from_them": 4, "ωB97M-V_charge_on_them_e": 0.59, "B3LYP-D4_bonds_to_the_centre_Å": {"H₂O": [2.073, 2.13, 2.151, 2.156, 2.162, 2.167]}, "ωB97M-V_chemical_potential_less_that_with_no_outer_waters_kJ_per_mol": -14.9}]}, {"species": "C₆H₈N₃O₂⁻", "spin": "singlet", "the_ligands'_movable_protons_are_on": {"ring N (like atom 4)": 1}, "most_positive_proton": {"on": "N", "ωB97M-V_charge_e": 0.343, "B3LYP-D4_bond_length_Å": 1.027}, "ωB97M-V_most_negative_donor's_charge_e": -0.76, "ωB97M-V_levels_eV": {"highest filled": -8.426, "lowest empty": 1.103}, "ωB97M-V_dipole_D": 8.77, "ωB97M-V_SMD_solvation_energy_kJ_per_mol": -278.2, "B3LYP-D4_zero_point_energy_kJ_per_mol": 387.1, "symmetry_number": 1, "searched": {"relaxations by the learned potential": 440, "constitutions ranked by DFT": 8, "forms that DFT began to relax": 18}, "other_forms": [{"form": "C₆H₈N₃O₂⁻", "spin": "singlet", "the_ligands'_movable_protons_are_on": {"ring N (like atom 5)": 1}, "free_energy_above_it_with_no_outer_waters_kJ_per_mol": {"ωB97M-V": -2.7, "PBE0-D3(BJ)": -1.7, "r²SCAN-D4": -2.8, "LC-ωPBE-D3(BJ)": -2.7}}], "forms_compared_with_outer_waters": {"about": "Each is from its own search, and as DFT left it. Their free energies are by ωB97M-V and the learned potential's vibrations, and are unsure by about 10 kJ/mol. ", "forms": [{"form": "C₆H₈N₃O₂⁻", "spin": "singlet", "the_ligands'_movable_protons_are_on": {"ring N (like atom 4)": 1}, "free_energy_kJ_per_mol": 0}, {"form": "C₆H₈N₃O₂⁻", "spin": "singlet", "the_ligands'_movable_protons_are_on": {"ring N (like atom 5)": 1}, "free_energy_kJ_per_mol": 1}]}, "its_clusters_with_outer_waters": [{"hydrogen_bonds_given_to_the_outer_waters": 1, "hydrogen_bonds_taken_from_them": 7, "ωB97M-V_charge_on_them_e": -0.47, "ωB97M-V_chemical_potential_less_that_with_no_outer_waters_kJ_per_mol": -13.9}, {"hydrogen_bonds_given_to_the_outer_waters": 1, "hydrogen_bonds_taken_from_them": 8, "ωB97M-V_charge_on_them_e": -0.51, "ωB97M-V_chemical_potential_less_that_with_no_outer_waters_kJ_per_mol": -20.8}, {"hydrogen_bonds_given_to_the_outer_waters": 1, "hydrogen_bonds_taken_from_them": 7, "ωB97M-V_charge_on_them_e": -0.48, "ωB97M-V_chemical_potential_less_that_with_no_outer_waters_kJ_per_mol": -19.3}]}, {"species": "[Co(C₆H₈N₃O₂)(H₂O)₃]⁺", "spin": "quartet", "spins_tried": ["quartet"], "ωB97M-V_⟨S²⟩": 3.755, "coordination_number": 6, "shape": "octahedral", "opposite_each_other": ["H₂O and amine N of C₆H₈N₃O₂", "H₂O and carboxyl O of C₆H₈N₃O₂", "H₂O and ring N (like atom 4) of C₆H₈N₃O₂"], "bonds_to_the_centre": [{"donor": "carboxyl O of C₆H₈N₃O₂", "B3LYP-D4_lengths_Å": [2.09], "ωB97M-V_bond_orders": [0.19]}, {"donor": "ring N (like atom 4) of C₆H₈N₃O₂", "B3LYP-D4_lengths_Å": [2.093], "ωB97M-V_bond_orders": [0.22]}, {"donor": "amine N of C₆H₈N₃O₂", "B3LYP-D4_lengths_Å": [2.139], "ωB97M-V_bond_orders": [0.2]}, {"donor": "H₂O", "B3LYP-D4_lengths_Å": [2.143, 2.163, 2.204], "ωB97M-V_bond_orders": [0.15, 0.14, 0.13]}], "ωB97M-V_charges_e": {"Co": 1.38, "C₆H₈N₃O₂": -0.63, "H₂O, on average": 0.08}, "ωB97M-V_spin_on_the_centre": 2.77, "the_ligands'_movable_protons_are_on": {"ring N (like atom 5)": 1}, "most_positive_proton": {"on": "O", "ωB97M-V_charge_e": 0.433, "B3LYP-D4_bond_length_Å": 0.971}, "ωB97M-V_levels_eV": {"highest filled": -8.943, "lowest empty": 0.577}, "ωB97M-V_dipole_D": 15.88, "ωB97M-V_SMD_solvation_energy_kJ_per_mol": -373.4, "B3LYP-D4_zero_point_energy_kJ_per_mol": 590.2, "symmetry_number": 1, "searched": {"relaxations by the learned potential": 264, "constitutions ranked by DFT": 32, "forms that DFT began to relax": 9}, "other_forms": [{"form": "[Co(C₆H₈N₃O₂)(H₂O)₄]⁺", "spin": "quartet", "shape": "octahedral", "donors": {"amine N of C₆H₈N₃O₂": 1, "ring N (like atom 4) of C₆H₈N₃O₂": 1, "H₂O": 4}, "the_ligands'_movable_protons_are_on": {"ring N (like atom 5)": 1}, "free_energy_above_it_with_no_outer_waters_kJ_per_mol": {"ωB97M-V": 22.2, "PBE0-D3(BJ)": 20.5, "r²SCAN-D4": 19.7, "LC-ωPBE-D3(BJ)": 24.7}}, {"form": "[Co(C₆H₈N₃O₂)(H₂O)₂]⁺", "spin": "quartet", "shape": "square pyramidal", "donors": {"amine N of C₆H₈N₃O₂": 1, "ring N (like atom 4) of C₆H₈N₃O₂": 1, "carboxyl O of C₆H₈N₃O₂": 1, "H₂O": 2}, "the_ligands'_movable_protons_are_on": {"ring N (like atom 5)": 1}, "free_energy_above_it_with_no_outer_waters_kJ_per_mol": {"ωB97M-V": 15.4, "PBE0-D3(BJ)": 9.6, "r²SCAN-D4": 14.3, "LC-ωPBE-D3(BJ)": 8.0}}], "B3LYP-D4_harmonic_wavenumbers_cm⁻¹": "44 60 77 80 102 107 113 121 126 147 154 171 192 199 213 247 252 266 294 304 319 342 351 406 409 425 462 506 527 565 576 592 616 647 678 693 721 795 828 854 884 923 949 988 1028 1042 1084 1105 1158 1163 1228 1232 1295 1328 1343 1367 1380 1412 1430 1484 1534 1574 1576 1590 1598 1614 1625 3034 3074 3112 3278 3283 3481 3551 3598 3754 3754 3755 3829 3830 3833", "B3LYP-D4_atoms_Å": "Co 0.000 0.000 0.000; N 1.742 -0.104 -1.238; C 2.748 0.710 -0.530; C 2.559 2.199 -0.860; C 1.261 2.811 -0.413; C 0.981 4.143 -0.210; N -0.351 4.205 0.133; C -0.846 2.953 0.144; N 0.103 2.083 -0.183; C 2.642 0.453 0.988; O 1.538 -0.033 1.415; O 3.613 0.746 1.710; H 2.053 -1.076 -1.296; H 1.634 0.222 -2.201; H 3.769 0.434 -0.837; H 3.392 2.768 -0.424; H 2.657 2.302 -1.955; H 1.605 5.030 -0.284; H -1.875 2.711 0.400; O -0.195 -2.174 0.301; O -1.623 0.055 1.429; O -1.439 -0.231 -1.571; H -1.892 -1.085 -1.654; H 0.565 -2.526 0.792; H -1.582 0.774 2.080; H -0.876 5.051 0.349; H -1.135 -0.007 -2.465; H -0.219 -2.689 -0.522; H -1.678 -0.761 1.951", "forms_compared_with_outer_waters": {"about": "Each is from its own search, and as DFT left it. Their free energies are by ωB97M-V and the learned potential's vibrations, and are unsure by about 10 kJ/mol. ", "forms": [{"form": "[Co(C₆H₈N₃O₂)(H₂O)₃]⁺", "spin": "quartet", "shape": "octahedral", "donors": {"amine N of C₆H₈N₃O₂": 1, "ring N (like atom 4) of C₆H₈N₃O₂": 1, "carboxyl O of C₆H₈N₃O₂": 1, "H₂O": 3}, "the_ligands'_movable_protons_are_on": {"ring N (like atom 5)": 1}, "free_energy_kJ_per_mol": 0}, {"form": "[Co(C₆H₈N₃O₂)(H₂O)₄]⁺", "spin": "quartet", "shape": "octahedral", "donors": {"amine N of C₆H₈N₃O₂": 1, "ring N (like atom 4) of C₆H₈N₃O₂": 1, "H₂O": 4}, "the_ligands'_movable_protons_are_on": {"ring N (like atom 5)": 1}, "free_energy_kJ_per_mol": 2}]}, "its_clusters_with_outer_waters": [{"hydrogen_bonds_given_to_the_outer_waters": 7, "hydrogen_bonds_taken_from_them": 6, "ωB97M-V_charge_on_them_e": 0.06, "B3LYP-D4_bonds_to_the_centre_Å": {"ring N (like atom 4) of C₆H₈N₃O₂": [2.108], "amine N of C₆H₈N₃O₂": [2.135], "carboxyl O of C₆H₈N₃O₂": [2.175], "H₂O": [2.143, 2.171, 2.172]}, "ωB97M-V_chemical_potential_less_that_with_no_outer_waters_kJ_per_mol": -19.8}], "the_first_cluster's_B3LYP-D4_atoms_Å": "Co 0.000 0.000 0.000; N 1.114 0.170 -1.813; C 2.167 1.166 -1.564; C 1.609 2.591 -1.720; C 0.619 3.002 -0.669; C 0.322 4.271 -0.230; N -0.656 4.121 0.729; C -0.924 2.808 0.858; N -0.172 2.100 0.025; C 2.746 0.955 -0.157; O 2.058 0.252 0.658; O 3.840 1.487 0.129; H 1.530 -0.734 -2.045; H 0.532 0.445 -2.610; H 2.998 1.057 -2.278; H 2.445 3.303 -1.720; H 1.148 2.652 -2.720; H 0.719 5.243 -0.510; H -1.652 2.408 1.558; O 0.231 -2.155 0.139; O -0.924 -0.090 1.962; O -1.888 -0.262 -0.980; H -2.138 -1.217 -1.055; H 0.037 -2.475 1.053; H -0.343 0.391 2.585; H -1.099 4.870 1.257; H -1.780 0.073 -1.909; H 1.138 -2.500 -0.073; H -0.932 -1.012 2.307; O -2.131 -2.976 -1.009; H -1.203 -2.891 -0.690; H -2.065 -3.371 -1.892; O -1.436 0.928 -3.367; H -1.938 0.658 -4.150; H -1.802 1.813 -3.110; O 3.522 -1.682 1.999; H 3.015 -0.962 1.559; H 2.986 -1.874 2.799; O -2.500 3.244 -2.384; H -1.793 3.778 -1.988; H -2.954 2.805 -1.624; O 4.995 0.774 2.527; H 4.680 -0.151 2.571; H 4.600 1.090 1.677; O 3.539 2.109 4.425; H 4.129 1.671 3.758; H 3.642 3.060 4.269; O 2.750 -3.057 -0.269; H 2.833 -4.022 -0.226; H 3.126 -2.724 0.582; O -0.428 -2.674 2.729; H -0.962 -3.371 3.135; H 0.310 -2.464 3.356; O 1.680 -1.705 4.108; H 1.550 -0.736 3.928; H 1.855 -1.785 5.058; O 1.373 0.876 3.281; H 2.046 1.421 3.755; H 1.744 0.753 2.380; O 5.379 2.923 -1.654; H 4.802 2.423 -1.029; H 5.596 3.742 -1.185; O -3.738 1.745 -0.410; H -3.163 0.953 -0.519; H -4.614 1.463 -0.711"}], "run_times": ["a search by a learned potential (OrbMol-v2, with a cheap continuum), with single points by B3LYP-D4 in C-PCM water in PySCF, 3 runs (3 to 22 atoms): 18 to 286 s each on 8 vCPUs (AMD EPYC).", "relaxation of the likeliest forms by B3LYP-D4 in C-PCM water, in PySCF, 4 runs (19 to 22 atoms): 378 to 1,046 s each on 8 vCPUs (AMD EPYC, Intel Xeon).", "a search by a learned potential (OrbMol-v2, with a cheap continuum), with single points and forces by B3LYP-D4 in C-PCM water in PySCF (22 atoms): 264 s on 8 vCPUs (AMD EPYC).", "relaxation of the likeliest forms by B3LYP-D4 in C-PCM water, in PySCF (3 atoms): 17 s on 4 vCPUs (AMD EPYC).", "vibrations by B3LYP-D4 in C-PCM water, in PySCF (3 atoms): 5 s on 4 vCPUs (AMD EPYC).", "def2-TZVPD single points in PySCF, in four functionals in SMD water, and in ωB97M-V also in C-PCM and a vacuum, 9 runs (3 to 19 atoms): 11 to 529 s each on 4 vCPUs (AMD EPYC, Intel Xeon).", "vibrations by B3LYP-D4 in C-PCM water, in PySCF, 5 runs (16 to 26 atoms): 224 to 1,730 s each on 16 vCPUs (AMD EPYC, Intel Xeon).", "a search of outer waters by a learned potential (OrbMol-v2, with a cheap continuum), 11 runs (55 to 68 atoms): 917 to 1,460 s each on 32 vCPUs (AMD EPYC, Intel Xeon).", "relaxation with outer waters by B3LYP-D4 in C-PCM water, in PySCF, 9 runs (55 atoms): 852 to 1,806 s each on 16 vCPUs (AMD EPYC, Intel Xeon).", "vibrations with outer waters by B3LYP-D4 in C-PCM water, in PySCF, 21 runs (55 to 65 atoms): 1,474 to 3,937 s each on 32 vCPUs (AMD EPYC, Intel Xeon).", "def2-TZVPD single points in PySCF, in three functionals in SMD water, 3 runs (55 atoms): 1,372 to 1,709 s each on 16 vCPUs (AMD EPYC).", "a search by a learned potential (OrbMol-v2, with a cheap continuum), with single points by B3LYP-D4 in C-PCM water in PySCF (19 atoms): 250 s on 16 vCPUs (AMD EPYC).", "a search by a learned potential (OrbMol-v2, with a cheap continuum), with single points and forces by B3LYP-D4 in C-PCM water in PySCF, 2 runs (19 to 35 atoms): 260 to 3,035 s each on 16 vCPUs (AMD EPYC).", "def2-TZVPD single points in PySCF, in three functionals in SMD water, 7 runs (55 to 65 atoms): 621 to 1,766 s each on 32 vCPUs (AMD EPYC, Intel Xeon).", "relaxation of the likeliest forms by B3LYP-D4 in C-PCM water, in PySCF (32 atoms): 4,070 s on 16 vCPUs (AMD EPYC).", "def2-TZVPD single points in PySCF, in four functionals in SMD water, and in ωB97M-V also in C-PCM and a vacuum, 4 runs (26 to 32 atoms): 880 to 1,374 s each on 8 vCPUs (AMD EPYC, Intel Xeon).", "vibrations by B3LYP-D4 in C-PCM water, in PySCF, 2 runs (29 to 32 atoms): 1,028 to 1,782 s each on 32 vCPUs (AMD EPYC, Intel Xeon).", "relaxation with outer waters by B3LYP-D4 in C-PCM water, in PySCF, 2 runs (65 to 68 atoms): 2,562 to 6,194 s each on 32 vCPUs (Intel Xeon).", "def2-TZVPD single points in PySCF, in three functionals in SMD water (68 atoms): 1,573 s on 60 vCPUs (Intel Xeon)."]}